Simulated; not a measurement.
{"formula": "BiScSe3", "space_group": "P2_1/m", "property": "electronic permittivity and Born charges", "method": {"name": "HSE06 perturbation theory, with the ions held, on the structure from r²SCAN+rVV10", "program": "dft", "known_error": "In our tests of HSE06 on 19 crystals without moments, the electronic permittivity was typically 2% from the measured one, and at worst 35% too low."}, "notes": ["Those differ slightly, which adds to the error of any difference between the runs, and can by itself fail a check.", "The structure's stability wasn't tested in HSE06.", "The values leave out spin–orbit coupling.", "The remaining notes are on the crystal's structure and ground state.", "Without spin–orbit coupling, the gap in r²SCAN+rVV10 of a compound of Pb, Bi or Po can be far wider than the real one, as it is in PbTe and Bi₂Te₃.", "With spin–orbit coupling a gap in r²SCAN+rVV10 is usually too narrow, so it needn't be nearer the real one than the gap without."], "caution": "Some of these results are doubtful; see the notes after them.", "structure": {"cell": {"a": 6.723, "b": 3.975, "c": 10.41, "beta": 100.09}, "sites": [["Bi", "2e", 0.1511, 0.25, 0.1483], ["Sc", "2e", 0.2656, 0.25, 0.5148], ["Se", "2e", 0.5364, 0.25, 0.3467], ["Se", "2e", 0.7367, 0.25, 1.0144], ["Se", "2e", 0.9466, 0.25, 0.6388]], "relaxed_in": "r²SCAN+rVV10", "starting_structure": "a calculated one from the Alexandria database"}, "values": {"electronic_permittivity": null, "refractive_index": null, "principal_refractive_indices": null, "birefringence": null, "reflectance_below_the_gap": null, "electronic_polarisability_Å3_per_formula_unit": null, "electronic_permittivity_tensor": null, "born_charges_e": null}, "ground_state": {"method": "r²SCAN+rVV10", "program": "dft", "energy_above_hull_meV_per_atom": 35, "magnetic_order": "none"}, "notes_on_the_results": {"notes": ["The numbers that follow are only as calculated, and are too unsure to count as results. The response to a field didn't converge with the k-points of our usual mesh, and a run on a finer one gave no result.", "Electronic permittivity ε∞, with the ions held: 9.72 along b, and from 7.48 to 10.48 in the plane of a and c, with a mean of 9.23. Well below the gap and above the vibrations, the mean gives a refractive index of 3.038, and the birefringence is 0.503.", "Born charges in e, as means over directions: Bi +4.71 (principal values +2.24, +5.25 and +6.65), Sc +3.88 (principal values +3.03, +4.25 and +4.35), Se1 −2.82 (principal values −4.19, −2.51 and −1.75), Se2 −2.37 (principal values −3.25, −2.90 and −0.94), Se3 −3.41 (principal values −3.87, −3.83 and −2.53).", "Where the gap without exact exchange is narrow or closed, as it is here, HSE06's electronic permittivity can be far off."]}, "run_times": {"this_property": ["HSE06 single point (10 atoms, 36 k-points): 28 s on 16 vCPUs (AMD EPYC).", "HSE06 DFPT permittivity and Born charges with their ground state (10 atoms, 36 k-points): 21 min on 32 vCPUs (AMD EPYC).", "r²SCAN DFPT permittivity and Born charges with their ground state (10 atoms, 36 k-points): 81 s on 16 vCPUs (AMD EPYC).", "r²SCAN DFPT permittivity and Born charges with their ground state (10 atoms, 80 k-points, further k-points of its own for the field's response): 34 s on 16 vCPUs (AMD EPYC).", "HSE06 DFPT permittivity and Born charges with their ground state, unfinished (10 atoms, 120 k-points): 10 h on 32 vCPUs (AMD EPYC).", "Together these used 332 vCPU-hours."]}}